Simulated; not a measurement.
{"formula": "LaAu4Al4", "space_group": "P4_2/nmc", "property": "Bader charges", "method": {"name": "r²SCAN, with Bader's analysis of the density", "program": "our DFT code", "known_error": "In our tests on over 100 crystals, our DFT code's and VASP's mean charges of an element differed by 0.01 e in the median, and by about 0.3 e at most, in perchlorates, where our DFT code's match a calculation with all the electrons."}, "notes": ["A Bader charge is not an oxidation state: in a salt it's usually smaller, and in an alloy it also counts how the atoms share the space.", "Our own script averages the atoms' charges, and gives any maximum of the density on a bond between two like atoms of a non-metal or metalloid to those atoms.", "Electrons between the atoms, as in an electride, count as an atom's unless the density has a maximum there.", "The values leave out spin–orbit coupling."], "values": {"mean_charges_e": {"La": 1.64, "Au": -2.11, "Al": 1.7}, "mean_basin_volumes_Å3": {"La": 23.2, "Au": 29.3, "Al": 8.4}}, "structure": {"origin_choice": 2, "cell": {"a": 6.302, "c": 8.78}, "sites": [["La", "2a", 0.75, 0.25, 0.75], ["Au", "8g", 0.25, 0.031, 0.5631], ["Al", "8g", 0.25, 0.0213, 0.8561]], "relaxed_in": "r²SCAN", "starting_structure": "a calculated one from the Alexandria database"}, "ground_state": {"method": "r²SCAN", "program": "our DFT code", "energy_above_hull_meV_per_atom": 52, "magnetic_order": "none"}, "run_times": {"this_property": ["Our DFT code, r²SCAN single point with Bader charges (18 atoms, 256 k-points): 61 s on 4 vCPUs (AMD EPYC)."]}}